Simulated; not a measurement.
{"formula": "LaTaON2", "space_group": "Fmmm", "property": "Bader charges", "method": {"name": "r²SCAN, with Bader's analysis of the density", "program": "our DFT code", "known_error": "In our tests on over 100 crystals, our DFT code's and VASP's mean charges of an element differed by 0.01 e in the median, and by about 0.3 e at most, in perchlorates, where our DFT code's match a calculation with all the electrons."}, "notes": ["A Bader charge is not an oxidation state: in a salt it's usually smaller, and in an alloy it also counts how the atoms share the space.", "Our own script averages the atoms' charges, and gives any maximum of the density on a bond between two like atoms of a non-metal or metalloid to those atoms.", "The values leave out spin–orbit coupling."], "structure": {"cell": {"a": 7.91, "b": 8.031, "c": 8.268}, "sites": [["La", "8i", 0, 0, 0.2459], ["Ta", "8e", 0.25, 0.25, 0], ["O", "8h", 0, 0.3103, 0], ["N", "8f", 0.25, 0.25, 0.25], ["N", "8g", 0.1901, 0, 0]], "relaxed_in": "r²SCAN", "starting_structure": "a calculated one from the Materials Project"}, "values": {"mean_charges_e": {"La": 2.01, "Ta": 2.73, "O": -1.36, "N": -1.7}, "mean_basin_volumes_Å3": {"La": 18.0, "Ta": 9.3, "O": 11.5, "N": 13.4}}, "ground_state": {"method": "r²SCAN", "program": "our DFT code", "energy_above_hull_meV_per_atom": 50, "magnetic_order": "none"}, "notes_on_the_results": {"notes": ["The remaining notes are on the crystal's structure and ground state.", "The crystal's relaxation began in space group C2/m with 10 atoms in the primitive cell, and ended within 0.03 Å of the higher symmetry of space group Fmmm.", "The crystal lies 50 meV per atom above another structure of this formula, one from OQMD in space group P1.", "At its size, the gap in r²SCAN is typically 20 to 40% too narrow, by our tests, and can be under half the real one."]}, "run_times": {"this_property": ["Our DFT code, r²SCAN single point with Bader charges (10 atoms, 7×7×7 k-mesh): 10 s on 4 vCPUs (AMD EPYC)."]}}